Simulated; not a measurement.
{"formula": "Gd3TaO7", "space_group": "P-1", "property": "magnetic ordering temperature, exchange couplings and magnons", "method": {"name": "r²SCAN fit to collinear orders' energies, with a classical Monte Carlo", "program": "The DFT code and UppASD 6.0.2", "known_error": "Our tests had too few crystals with such spins to give its error."}, "notes": ["These values belong to the calculated collinear order, which may well not be the real one, and another order would have others.", "The couplings are from the energies of collinear orders, with the relaxed crystal held. 23 runs were made, in cells of up to 44 atoms. The k-meshes have 16 to 36 points.", "The model leaves out anisotropy, which can hold a collinear order against a small gain.", "The Curie–Weiss temperature is much rougher than an ordering temperature, and can have the wrong sign where couplings compete.", "A coupling's neighbours are the number of such pairs that an atom of its first site has, on average.", "With the same couplings, quantum spins S would have mean-field and Curie–Weiss temperatures (S + 1)/S times as large as these classical ones.", "The model leaves out the spins' dipolar energy, which matters where they order at a few kelvin.", "An element's sites are numbered as they come in the structure.", "The values leave out spin–orbit coupling.", "The remaining notes are on the crystal's structure and ground state.", "In a wide-gap oxide of Ti, V, Nb, Ta, Mo or W, the gap in r²SCAN is typically 0 to 15% below the measured edge of absorption, by our tests.", "r²SCAN can choose the wrong magnetic order, or give one to a crystal that really has none."], "caution": "Some of these results are doubtful; see the notes after them.", "structure": {"cell": {"a": 6.418, "b": 6.523, "c": 7.62, "alpha": 73.16, "beta": 89.85, "gamma": 82.59}, "sites": [["Gd", "2i", 0.2613, 0.465, 0.383], ["Gd", "2i", 0.2613, 0.4596, 0.8894], ["Gd", "2i", 0.4546, 0.9929, 0.7503], ["Ta", "1a", 0, 0, 0], ["Ta", "1b", 0, 0, 0.5], ["O", "2i", 0.0771, 0.6741, 0.1007], ["O", "2i", 0.0791, 0.6794, 0.5578], ["O", "2i", 0.0796, 0.9667, 0.759], ["O", "2i", 0.2879, 0.0685, 0.0159], ["O", "2i", 0.2886, 0.0693, 0.4504], ["O", "2i", 0.4424, 0.3494, 0.6643], ["O", "2i", 0.4575, 0.3625, 0.1588]], "relaxed_in": "r²SCAN", "starting_structure": "a calculated one from the Alexandria database"}, "values": {"curie_temperature_K": null, "mean_field_temperature_K": null, "curie_weiss_temperature_K": -19, "model_keeps_the_order": false, "magnon_bandwidth_meV": null, "mean_spins_with_what_they_induce_μB": {"Gd1": 7.0, "Gd2": 7.0, "Gd3": 7.0}, "chief_couplings": [{"pair": "Gd2–Gd3", "distance_Å": 3.58, "neighbours": 1, "spins": "opposed", "J_meV": -0.84}, {"pair": "Gd2–Gd3", "distance_Å": 3.68, "neighbours": 1, "spins": "opposed", "J_meV": -0.75}, {"pair": "Gd2–Gd3", "distance_Å": 3.71, "neighbours": 1, "spins": "opposed", "J_meV": -0.45}, {"pair": "Gd1–Gd3", "distance_Å": 3.59, "neighbours": 1, "spins": "half opposed", "J_meV": -0.81}, {"pair": "Gd1–Gd3", "distance_Å": 3.69, "neighbours": 1, "spins": "half opposed", "J_meV": -0.69}, {"pair": "Gd1–Gd3", "distance_Å": 4.05, "neighbours": 1, "spins": "half opposed", "J_meV": -0.15}, {"pair": "Gd2–Gd2", "distance_Å": 3.67, "neighbours": 1, "spins": "parallel", "J_meV": -0.9}, {"pair": "Gd2–Gd2", "distance_Å": 3.79, "neighbours": 1, "spins": "parallel", "J_meV": -0.39}, {"pair": "Gd1–Gd1", "distance_Å": 3.69, "neighbours": 1, "spins": "opposed", "J_meV": -0.87}, {"pair": "Gd1–Gd1", "distance_Å": 3.83, "neighbours": 1, "spins": "opposed", "J_meV": -0.5}, {"pair": "Gd1–Gd2", "distance_Å": 3.7, "neighbours": 1, "spins": "half opposed", "J_meV": -0.92}, {"pair": "Gd1–Gd2", "distance_Å": 3.77, "neighbours": 1, "spins": "half opposed", "J_meV": -0.4}, {"pair": "Gd1–Gd2", "distance_Å": 3.85, "neighbours": 2, "spins": "half opposed", "J_meV": -0.37}, {"pair": "Gd3–Gd3", "distance_Å": 3.83, "neighbours": 1, "spins": "parallel", "J_meV": -0.33}, {"pair": "Gd3–Gd3", "distance_Å": 3.88, "neighbours": 1, "spins": "parallel", "J_meV": -0.25}]}, "ground_state": {"method": "r²SCAN", "program": "dft", "energy_above_hull_meV_per_atom": 0, "magnetic_order": "ferrimagnetic", "kind_of_order_is_decided_in_this_method": false}, "notes_on_the_results": {"notes": ["They are fitted to E = −Σ J e·e over pairs of unit vectors, so a positive J favours parallel spins. There are 16 couplings, out to 4.1 Å, which take in those of longer bonds. The fit misses the energies by 0.01 meV per spin, where those energies span 3.3 meV per spin. One of the orders lies 0.29 meV per spin below the calculated order.", "All of one atom's couplings add up to: Gd1 +1.37, Gd2 +0.75, Gd3 +1.46 meV. In such a sum each counts as positive where it favours this order. In the model, parallel spins lie 3.0 meV per spin above this order, with the structure held.", "Cooled in UppASD, the model ends in another collinear order, 0.75 meV per spin below this order. That gain is 55.9% of the cooled state's energy. In that state the Gd2–Gd2 pairs at 3.67 Å that are parallel in this order have a mean cosine of −1.00, and the Gd1–Gd2 pairs at 3.70 Å that are parallel in this order have a mean cosine of −1.00.", "In a classical Monte Carlo (UppASD) the cooled state orders at 5.8 K, against 11 K in mean field. Since that state isn't the collinear order that was calculated, neither of its temperatures is given as a value.", "The remaining notes are on the crystal's structure and ground state.", "The magnetic order is undecided, since the lowest states are too close to rank with confidence. Its opposed Gd moments are equal, as in an antiferromagnet, and it counts as ferrimagnetic only because no symmetry relates their sites.", "The gap depends on the order: in r²SCAN and on the same k-points, another state, with a net moment of 7.0 μB per formula unit, has a gap that is 0.06 eV narrower."]}, "run_times": {"this_property": ["r²SCAN single point, 23 runs (spin-polarised): from 24 s (22 atoms, 36 k-points) to 1.7 min (44 atoms, 16 k-points) on 16 vCPUs, summing to 18 min.", "UppASD, classical Heisenberg Monte Carlo temperature scan with the model's ground state (6 spins and 26 couplings per cell, supercells of some thousands of spins): 22 s on 16 vCPUs (AMD EPYC).", "Together these used 5.0 vCPU-hours."]}}